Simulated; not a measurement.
{"formula": "SrRhIr2Ga4", "space_group": "R-3m", "property": "electric field gradients and quadrupole couplings", "method": {"name": "r²SCAN", "program": "dft", "known_error": "In our tests on 74 crystals, 83 quadrupole couplings of various elements lay typically 10% from the measured ones, and within 25% four times in five, though small ones can be far off."}, "notes": ["Spin–orbit coupling is left out, which can move the gradients at and beside Ir. In our tests it moved some heavy elements' by next to nothing, and Bi's in Bi₂Se₃ by over half."], "caution": "Some of these results are doubtful; see the notes after them.", "structure": {"cell": {"a": 4.225, "c": 27.51}, "sites": [["Sr", "3a", 0, 0, 0], ["Rh", "3b", 0, 0, 0.5], ["Ir", "6c", 0, 0, 0.2313], ["Ga", "6c", 0, 0, 0.1334], ["Ga", "6c", 0, 0, 0.4081]], "relaxed_in": "r²SCAN", "starting_structure": "a calculated one from the Alexandria database"}, "values": {"sites": null}, "ground_state": {"method": "r²SCAN", "program": "dft", "energy_above_hull_meV_per_atom": 62, "magnetic_order": "none"}, "notes_on_the_results": {"notes": ["The gradients are for atoms at rest. Vzz is the tensor's principal value of largest size, in 10²¹ V/m², and η its asymmetry. C_Q is the size of eQVzz/h, for ¹⁹¹Ir, which has spin 3/2 and Q = +816 mb (Stone, IAEA, INDC(NDS)-0833, 2021). A site's number counts its element's sites in the structure's order. None is given as a value, since a gradient at Ir didn't settle.", "The gradient at Ir didn't settle, since its Vzz of about +0.66 changes by 0.23 on a coarser mesh of k-points.", "Vzz at other sites: Sr −1.65, Rh −1.36, Ga1 +4.80, Ga2 +4.22.", "At another element's site that isn't called unsure, a coarser mesh of k-points may change the gradient by up to a quarter, or by 0.04 × 10²¹ V/m² where it is small."]}, "run_times": {"this_property": ["r²SCAN single point with electric field gradients (8 atoms, 3,267 k-points, 800 eV cutoff): 61 s on 16 vCPUs (AMD EPYC).", "r²SCAN single point with electric field gradients (8 atoms, 1,350 k-points, 800 eV cutoff): 1.7 min on 4 vCPUs (AMD EPYC).", "Together these used 23 vCPU-minutes."]}}